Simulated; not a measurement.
{"formula": "CaO", "space_group": "Fm-3m", "property": "the band gap in LAK, TASK, mTASK or HLE17, semilocal stand-ins for a hybrid", "method": {"name": "a meta-GGA made for gaps, starting from the crystal as relaxed in r²SCAN", "program": "VASP 6.6.1", "settings": {"functional": "HLE17"}, "run_in": "HLE17", "in_general": "Each meta-GGA is self-consistent on the ground state's structure and magnetic order, without spin–orbit coupling. In our tests against measured gaps, mean errors for s–p semiconductors and wide-gap insulators were: TASK +0.1 and −0.5 eV, mTASK +0.4 and +0.5, LAK −0.2 and −2.4, HLE17 −0.3 and −1.7, and r²SCAN −0.6 and −2.5. All were low for oxides with empty d shells, and TASK averaged −0.7 in oxides and fluorides. VASP gives the levels, and our own scripts find the band edges. Any check in GPAW calls Libxc through a wrapper of our own for LAK and HLE17, and makes some of its PAW files afresh.", "caveats": ["HLE17's authors scaled its exchange and correlation empirically, partly to match semiconductors' measured band gaps, and this crystal may have been among those used."]}, "structure": {"cell": {"a": 4.795}, "sites": [["Ca", "4a", 0, 0, 0], ["O", "4b", 0.5, 0.5, 0.5]], "relaxed_in": "r²SCAN", "starting_structure": "a measured one from the Crystallography Open Database"}, "values": {"band_gap_in_HLE17_in_eV": 4.55, "excess_of_the_least_direct_gap_over_the_band_gap_in_HLE17_in_eV": 0.36}, "notes_on_the_results": {"notes": ["Band gap in HLE17, by VASP, on the structure that r²SCAN gave: 4.55 eV, indirect, from Γ to X. The least direct gap is 4.91 eV, at X.", "Band gap in r²SCAN itself, by our DFT code in the ground state: 4.20 eV, indirect, from Γ to X."]}, "run_times": {"this_calculation": ["VASP, HLE17 ground state and band-edge search (2 atoms, 7×7×7 k-mesh): 29 s on 16 vCPUs (AMD EPYC)."]}}